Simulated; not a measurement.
{"formula": "HoIr2Si2", "space_group": "I4/mmm", "property": "surface energy and work function", "of": {"face": "(0 0 1)", "termination": "half a plane of Ho, with Si at 1.20 Å beneath it as cut"}, "method": {"name": "r²SCAN on a slab", "program": "our DFT code", "known_error": "In our r²SCAN tests, work functions were 0.2 eV too low on average and up to 0.7 (37 faces of 16 crystals), and five elements' mean surface energies within 21% of measurement; compounds' are untested."}, "notes": ["The surface stress is rough: in our test on one face of a metal, it went from 0.8 to 1.9 N/m with the mesh and the thickness.", "The cut leaves half of one plane on each side, and a face that ends in a whole plane can have very different values.", "The cut breaks 24.4 Ho–Ir (3.20 Å), 24.4 Ho–Si (3.11 Å) and 6.1 Si–Si (2.40 Å) bonds per nm², for the two new faces together.", "The slab is bare and stoichiometric. A learned potential (PET-OMat) chose its cut and starting positions, from which r²SCAN relaxed it. A reconstruction may have been missed, and no other thickness was tried.", "The values leave out spin–orbit coupling.", "The remaining notes are on the crystal's structure and ground state.", "Ho is calculated as trivalent, with its 4f electrons held in the core, so their moment and levels are left out. Its PAW file is pslibrary's, regenerated with an added f projector that was set by agreement with VASP.", "The ground state's values with spin–orbit coupling are our DFT code's without it, plus the changes that VASP finds in r²SCAN, since our DFT code can't add it with our PAW files that hold 4f electrons in the core."], "caution": "The crystal's structure or ground state is in some doubt; see the notes after the results.", "values": {"surface_energy_J_per_m2": 1.77, "work_function_eV": 2.94, "tensile_surface_stress_averaged_over_directions_N_per_m": 0.8, "outer_atoms_move_out_from_slab_middle_A": {"Ho": -0.38}}, "structure": {"cell": {"a": 4.053, "c": 9.884}, "sites": [["Ho", "2a", 0, 0, 0], ["Ir", "4d", 0, 0.5, 0.25], ["Si", "4e", 0, 0, 0.3785]], "relaxed_in": "r²SCAN", "starting_structure": "a calculated one from the Materials Project", "slab": {"atoms": 30, "thickness_A": 14.8, "surface_cell": {"a": 4.05, "b": 8.11, "gamma": 90.0}}}, "ground_state": {"method": "r²SCAN", "program": "our DFT code", "energy_above_hull_meV_per_atom": 0, "magnetic_order_without_4f_moments": "none"}, "notes_on_the_results": {"notes": ["Another cut of this face gives 1.72 J/m², as the mean of its two sides.", "The remaining notes are on the crystal's structure and ground state.", "Learned potentials relaxed some other structures of this formula and put them higher, and DFT didn't calculate them, so one may still be lower."]}, "run_times": {"this_property": ["The learned potential PET-OMat, first guess at the structure, which DFT may not use (5 atoms): 8 s on 4 vCPUs (Intel Xeon).", "The learned potential PET-OMat, screening and relaxations of candidate slabs, 3 runs (at most 112 atoms): from 37 s (1 face) to 2.0 min (13 faces) on 16 vCPUs (AMD EPYC), summing to 3.4 min.", "Our DFT code, r²SCAN relaxation in a fixed cell, 5 runs (cell with vacuum): from 16 s (15 atoms, 81 k-points, 5 steps) to 69 s (40 atoms, 36 k-points, 6 steps) on 16 vCPUs (AMD EPYC), summing to 3.3 min.", "Our DFT code, r²SCAN single point, 4 runs: from 13 s (5 atoms, 14×14×14 k-mesh) to 59 s (5 atoms, 2,548 k-points) on 4 vCPUs (AMD EPYC), summing to 2.7 min.", "Our DFT code, r²SCAN single point, 6 runs: from 23 s (10 atoms, 1,372 k-points) to 75 s (30 atoms, 98 k-points, cell with vacuum) on 16 vCPUs (AMD EPYC), summing to 4.5 min.", "Together these used 3.2 vCPU-hours.", "These runs were for 5 cuts of its faces together."]}}